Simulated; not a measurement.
{"formula": "TaAu4", "space_group": "I4/mmm", "property": "Bader charges", "method": {"name": "r²SCAN, with Bader's analysis of the density", "program": "our DFT code", "known_error": "In our tests on over 100 crystals, our DFT code's and VASP's mean charges of an element differed by 0.01 e in the median, and by about 0.3 e at most, in perchlorates, where our DFT code's match a calculation with all the electrons."}, "notes": ["Sites are numbered by element in the order of the structure's list, and are given only where an element's atoms differ by 0.05 e or more.", "A Bader charge is not an oxidation state: in a salt it's usually smaller, and in an alloy it also counts how the atoms share the space.", "Our own script averages the atoms' charges, and gives any maximum of the density on a bond between two like atoms of a non-metal or metalloid to those atoms.", "Electrons between the atoms, as in an electride, count as an atom's unless the density has a maximum there.", "The values leave out spin–orbit coupling."], "structure": {"cell": {"a": 2.927, "c": 20.383}, "sites": [["Ta", "2a", 0, 0, 0], ["Au", "4e", 0, 0, 0.1993], ["Au", "4e", 0, 0, 0.4035]], "relaxed_in": "r²SCAN", "starting_structure": "a calculated one from the Alexandria database"}, "values": {"mean_charges_e": {"Ta": 1.24, "Au": -0.31}, "charges_of_unlike_sites_e": {"Au1": -0.06, "Au2": -0.56}, "mean_basin_volumes_Å3": {"Ta": 14.1, "Au": 18.3}}, "ground_state": {"method": "r²SCAN", "program": "our DFT code", "energy_above_hull_meV_per_atom": 0, "magnetic_order": "none"}, "run_times": {"this_property": ["Our DFT code, r²SCAN single point with Bader charges (5 atoms, 1,152 k-points): 15 s on 4 vCPUs (AMD EPYC)."]}}